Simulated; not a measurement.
{"formula": "Na3Ti2O2(PO4)2F", "space_group": "Fmm2", "property": "relaxed structure and formation energy", "method": {"name": "r²SCAN", "program": "dft", "known_error": "On oxides and halides in our tests, it missed measured formation enthalpies by 0.07 eV per atom and volumes by 1% on average. Its competing phases and elements may have used any of our builds. Put on one zero, their energies agreed within 0.13 meV per atom in nine of ten, but about one magnetic run in fifty ended in another state."}, "notes": ["A learned potential took the relaxation's first steps, and DFT finished it. No distortion of lower symmetry was looked for, except any that an order of spins or orbitals brings, so the crystal may be unstable against one.", "The hull is built from a list of measured and predicted phases of these elements, in the same method. Most of those were relaxed by a learned potential and then loosely by DFT, which in a few left the potential's cell as it was.", "In our tests the cohesive energies of 22 transition metals missed by 0.4 eV per atom on average, and a compound carries its elements' errors in proportion.", "A label such as Na1 counts that element's sites, in the structure's order.", "Our list of phases has no other structure of this formula, so none was compared.", "The relaxed crystal is itself among the listed phases, one from the Materials Project.", "In a wide-gap oxide of Ti, V, Nb, Ta, Mo or W, the gap in r²SCAN is typically 0 to 15% below the measured edge of absorption, by our tests."], "structure": {"cell": {"a": 9.065, "b": 10.58, "c": 9.1}, "sites": [["Na", "4a", 0, 0, 0], ["Na", "8d", 0.2148, 0, 0.2601], ["Ti", "8c", 0, 0.1988, 0.7269], ["P", "8b", 0.25, 0.25, 0.4875], ["O", "8c", 0, 0.142, 0.2155], ["O", "16e", 0.1516, 0.1659, 0.8906], ["O", "16e", 0.1586, 0.1601, 0.5843], ["F", "4a", 0, 0, 0.7459]], "relaxed_in": "r²SCAN", "before_relaxation": {"source": "a calculated one from the Materials Project", "space_group": "Fmm2", "cell": {"a": 9.168, "b": 10.766, "c": 9.198}, "sites": [["Na", "4a", 0, 0, 0], ["Na", "8d", 0.2205, 0, 0.2547], ["Ti", "8c", 0, 0.1998, 0.7276], ["P", "8b", 0.25, 0.25, 0.4874], ["O", "8c", 0, 0.1423, 0.2166], ["O", "16e", 0.1528, 0.1661, 0.891], ["O", "16e", 0.1573, 0.1619, 0.5845], ["F", "4a", 0, 0, 0.7462]]}}, "values": {"formation_energy_eV_per_atom": -2.819, "energy_above_hull_meV_per_atom": 5, "cohesive_energy_eV_per_atom": 5.52, "band_gap_eV": 3.83, "gap_is_direct": false, "least_direct_gap_eV": 4.14, "density_g_per_cm3": 3.09, "volume_Å3_per_atom": 12.12, "magnetic_order": "none", "dimensions_of_bonding": 3, "is_polar": true, "nearest_neighbours_Å": {"P–O": 1.54, "Ti–O": 1.69, "Ti–F": 2.11, "Na–F": 2.31, "Na–O": 2.44}, "neighbours": {"Na1": "1 F at 2.31 Å and 6 O (4 at 2.44 and 2 at 2.47 Å)", "Na2": "6 O (2 at 2.44, 2 at 2.49 and 2 at 2.60 Å) and 1 F at 2.59 Å", "Ti": "5 O (1 at 1.69, 2 at 1.98 and 2 at 2.06 Å) and 1 F at 2.11 Å [TiO₅F octahedron, uneven bonds, angles 77 to 102°]", "P": "4 O at 1.54 Å", "O1": "1 Ti at 1.69 Å and 3 Na (1 at 2.47 and 2 at 2.49 Å)", "O2": "1 P at 1.54 Å, 1 Ti at 2.06 Å (P–O–Ti 135°) and 2 Na at 2.44 Å", "O3": "1 P at 1.54 Å, 1 Ti at 1.98 Å (P–O–Ti 130°) and 1 Na at 2.60 Å", "F": "2 Ti at 2.11 Å and 3 Na (1 at 2.31 and 2 at 2.59 Å)"}, "shortest_distances_of_other_pairs_Å": {"Na–Na": 3.06, "Na–Ti": 3.26}, "lowest_mixture_of_other_formulas": [{"formula": "NaTiO(PO4)", "space_group": "P2_1/c", "share_of_atoms": 0.889, "formation_energy_eV_per_atom": -2.807, "structure_is_from": "the Materials Project"}, {"formula": "NaF", "space_group": "Fm-3m", "share_of_atoms": 0.111, "formation_energy_eV_per_atom": -2.951, "structure_is_from": "the Materials Project"}], "energy_above_that_mixture_meV_per_atom": 5}, "notes_on_the_results": {"notes": ["Through its 6 O and 1 F, Na1 shares faces with 2 Na and 2 Ti, edges with 2 Na, and corners with 2 Ti and 4 P. Through its 6 O and 1 F, Na2 shares faces with 1 Na and 2 Ti, edges with 2 Na, and corners with 1 Na, 2 Ti and 4 P. Through its 5 O and 1 F, Ti shares faces with 3 Na, and corners with 3 Na, 1 Ti (Ti–F–Ti 171°) and 4 P. Through its 4 O, P shares corners with 6 Na and 4 Ti.", "The formation energy is relative to bcc Na, ω-Ti (lower in r²SCAN than its usual form), black P (measured enthalpies usually start from red P or else from white P, which lies higher), O₂ molecules and F₂ molecules.", "No moments survive from a start with parallel spins.", "The band gap is indirect, from the zone-boundary point k = (0, 1, 0) to the zone-boundary point k = (1, 0, 0). The least direct gap lies at the zone-boundary point k = (0, 1, 0). Here k is in the reciprocal axes of the conventional cell."]}, "run_times": {"relaxation_and_ground_state": ["r²SCAN single point, 2 runs (18 atoms): 15 s (4×4×4 k-mesh, spin-polarised) and 23 s (6×6×6 k-mesh) on 4 vCPUs.", "r²SCAN relaxation (18 atoms, 4×4×4 k-mesh, 5 steps): 6 s on 16 vCPUs (AMD EPYC).", "r²SCAN single point with band energies (18 atoms, 4×4×4 k-mesh, bands at 71 k-points): 10 s on 16 vCPUs (AMD EPYC).", "r²SCAN single point with band energies, 2 runs (18 atoms, 4×4×4 k-mesh): 20 s (bands at 34 k-points) and 22 s (bands at 25 k-points) on 4 vCPUs (AMD EPYC).", "Together these used 9.6 vCPU-minutes."]}}